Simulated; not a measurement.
{"formula": "C15H14FNO4", "space_group": "Pc", "property": "orbital make-up of the electronic states", "method": {"name": "r²SCAN+rVV10, with Löwdin's projections of the states", "program": "our DFT code", "known_error": "In our tests on 61 crystals, our DFT code and VASP agreed within 0.05 eV on a centre and 1 point on a share nine times in ten, but another choice of orbitals often changes a share by 10 to 60% of itself, and typically moves a centre by 0.1 eV, or by 0.3 for an early metal's d and 0.7 for a metal's p."}, "notes": ["Our DFT code projects the states on free atoms' orbitals, made orthogonal by Löwdin's method, and our own script averages over energy, so counts and shares are approximate.", "A shell's centre is the mean energy of the middle 80% of its filled states, over all its element's atoms, and its marks are the means around their 10% and 90% points. Its count includes its share of the bonds, so a formally empty shell has one too.", "Energies are from the valence-band top, and states are counted down to −12 eV. A shell may have gaps between its marks, so its centre is a mean and needn't be a level. Weight in a distant band can pull a mark far out, and the centre too.", "The shares of the highest filled and the lowest empty state are means over any states that are degenerate with them. Those within 0.3 eV can differ, since a flatter band nearby can outweigh that state.", "The rest of the states lies in shells that aren't named, such as most elements' outer s, or in no orbital, as between the atoms.", "The remaining notes are on the crystal's structure and ground state.", "In a crystal of molecules, the gap in r²SCAN+rVV10 was typically 35 to 45% narrower than by G₀W₀ in our tests."], "caution": "Some of these results are doubtful; see the notes after them.", "structure": {"cell": {"a": 13.035, "b": 5.81, "c": 8.44, "beta": 101.31}, "sites": [["C", "2a", 0, -0.0045, 0], ["C", "2a", 0.0191, 0.4192, 0.1547], ["C", "2a", 0.0852, 0.0389, 0.1234], ["C", "2a", 0.0951, 0.251, 0.201], ["C", "2a", 0.2696, 0.3583, 0.9865], ["C", "2a", 0.3791, 0.1251, 0.8657], ["C", "2a", 0.4781, 0.1224, 0.7964], ["C", "2a", 0.4954, 0.3159, 0.68], ["C", "2a", 0.5757, 0.2078, 0.9201], ["C", "2a", 0.5835, 0.418, 0.8133], ["C", "2a", 0.6743, 0.0726, 0.9179], ["C", "2a", 0.6906, 0.4055, 0.7723], ["C", "2a", 0.837, 0.1179, 0.8096], ["C", "2a", 0.9246, 0.1645, 0.9511], ["C", "2a", 0.9344, 0.3766, 0.0298], ["H", "2a", 0.0252, 0.4165, 0.7169], ["H", "2a", 0.1444, 0.0925, 0.6589], ["H", "2a", 0.1613, 0.2819, 0.2981], ["H", "2a", 0.1983, 0.2832, 0.917], ["H", "2a", 0.2602, 0.5417, 0.0044], ["H", "2a", 0.2912, 0.2689, 0.1017], ["H", "2a", 0.4289, 0.4274, 0.6389], ["H", "2a", 0.524, 0.2467, 0.5766], ["H", "2a", 0.5658, 0.231, 0.0439], ["H", "2a", 0.568, 0.4133, 0.358], ["H", "2a", 0.8298, 0.0662, 0.2838], ["H", "2a", 0.8508, 0.2056, 0.7013], ["H", "2a", 0.8751, 0.5079, -0.0054], ["H", "2a", 0.992, 0.17, 0.4397], ["O", "2a", 0.3328, 0.0458, 0.3932], ["O", "2a", 0.354, 0.3396, 0.8984], ["O", "2a", 0.6965, 0.1152, 0.4774], ["O", "2a", 0.7315, 0.4581, 0.1957], ["N", "2a", 0.7361, 0.1994, 0.8348], ["F", "2a", 0.4866, 0.0975, 0.2368]], "relaxed_in": "r²SCAN+rVV10", "starting_structure": "a measured one from the Crystallography Open Database"}, "values": {"filled_shells": {"C 2p": {"electrons_per_atom": 2.6, "centre_eV": -4.72, "lower_mark_eV": -9.0, "upper_mark_eV": -1.0}, "H 1s": {"electrons_per_atom": 0.7, "centre_eV": -5.22, "lower_mark_eV": -9.5, "upper_mark_eV": -2.3}, "O 2p": {"electrons_per_atom": 4.5, "centre_eV": -3.54, "lower_mark_eV": -7.1, "upper_mark_eV": -0.7}, "N 2p": {"electrons_per_atom": 3.4, "centre_eV": -5.52, "lower_mark_eV": -10.8, "upper_mark_eV": -0.7}, "F 2p": {"electrons_per_atom": 5.3, "centre_eV": -5.4, "lower_mark_eV": -8.8, "upper_mark_eV": -2.6}}, "shares_within_0.3_eV_of_the_valence_band_top_percent": {"C 2p": 62, "O 2p": 30, "N 2p": 4, "H 1s": 2, "the rest": 2}, "shares_within_0.3_eV_of_the_conduction_band_bottom_percent": {"C 2p": 57, "O 2p": 31, "H 1s": 3, "N 2p": 2, "the rest": 6}, "shares_of_the_highest_filled_state_percent": {"C 2p": 89, "O 2p": 4, "N 2p": 3, "H 1s": 3, "the rest": 1}, "shares_of_the_lowest_empty_state_percent": {"C 2p": 54, "O 2p": 27, "H 1s": 5, "N 2p": 3, "the rest": 10}}, "ground_state": {"method": "r²SCAN+rVV10", "program": "our DFT code", "energy_above_hull_meV_per_atom": 246, "magnetic_order": "none"}, "notes_on_the_results": {"notes": ["What a shell has below the lowest energy that is counted, as in the 2s bands of N, O and F, is left out, so its count can be short. That limit may run through a band here, so the marks and centres of N 2p may depend on it.", "The remaining notes are on the crystal's structure and ground state.", "Its volume ends 9% smaller than in the measured structure from which it began. The calculation leaves out thermal and zero-point expansion."]}, "run_times": {"this_property": ["Our DFT code, r²SCAN+rVV10 single point with density of states (70 atoms, 45 k-points, 350-point k-mesh for the density of states): 6.2 min on 16 vCPUs (Intel Xeon)."]}}